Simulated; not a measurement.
{"formula": "VCo4Ga3", "space_group": "I4/mmm", "property": "magnetic ground state among collinear orders", "method": {"name": "r²SCAN", "program": "dft", "known_error": "On metals of V to Ni other than oxides and halides in our tests, it told rightly whether a magnet has a net moment or is an antiferromagnet in 82 of 96, made strong magnets' net moments 14% too large on average, and gave moments to 13 of 22 that have no magnetic order. Its competing phases and elements may have used any of our builds. Put on one zero, their energies agreed within 0.13 meV per atom in nine of ten, but about one magnetic run in fifty ended in another state."}, "notes": ["The moments are spins alone, and a site's is that within a sphere whose radius is about 0.4 of its atom's shortest bond.", "r²SCAN puts the magnetic metals Cr, Fe and Co too low in energy beside many of their compounds, so one that has been made can seem unstable, most of all where that element is among its competing phases.", "Plain r²SCAN's moments in the antiferromagnetic metals that we tested were about right where the measured ones are large, but 1 to 2 μB too high where those are about 2 μB or less. Plain r²SCAN also gives moments, small or large, to many metals that have no magnetic order."], "caution": "Some of these results are doubtful; see the notes after them.", "structure": {"cell": {"a": 4.069, "c": 11.347}, "sites": [["V", "2a", 0, 0, 0], ["Co", "8g", 0, 0.5, 0.1222], ["Ga", "2b", 0, 0, 0.5], ["Ga", "4e", 0, 0, 0.2473]], "relaxed_in": "r²SCAN", "starting_structure": "a calculated one from the Alexandria database"}, "values": {"magnetic_order": "antiferromagnetic", "kind_of_order_is_decided_in_this_method": false, "net_moment_μB_per_formula_unit": 0.0, "site_moments_μB": {"Co": [1.05, -1.05]}, "list_of_orders": [{"order": "the ground state's order (spins opposed in all of the Co–Co pairs at 2.81 Å, none at 2.86 Å and none at 2.91 Å)", "energy_meV_per_magnetic_atom": -0.6}, {"order": "parallel spins on Co with V opposed (0.8 μB on Co)", "energy_meV_per_magnetic_atom": 0}, {"order": "spins opposed in none of the Co–Co pairs at 2.81 Å, 1/4 at 2.86 Å and none at 2.91 Å", "energy_meV_per_magnetic_atom": 13.9}, {"order": "spins opposed in none of the Co–Co pairs at 2.81 Å, half at 2.86 Å and none at 2.91 Å", "energy_meV_per_magnetic_atom": 17.5}]}, "ground_state": {"method": "r²SCAN", "program": "dft", "energy_above_hull_meV_per_atom": 5}, "notes_on_the_results": {"notes": ["By their coarse meshes of k-points, the list's energies can be several meV off.", "The magnetic order is undecided, since the lowest states are too close to rank with confidence. One of them has a net moment of 2.5 μB per formula unit, and the values are for another. Spins are opposed in all of the Co–Co pairs at 2.77 Å and in none at 2.88 Å. The spins form (001) layers 2.9 Å apart, two up and two down.", "This is the lowest state found from 15 collinear starts. The list's distances and energies, per Co, are from rougher runs with fewer k-points, on the structure relaxed from parallel spins. With the two compared states relaxed and with the full k-points, this state lies 2.5 meV per Co below the state whose large Co spins are parallel. The list leaves out further states, from +27 up."]}}